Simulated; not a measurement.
{"formula": "ThHfFe2H6", "space_group": "R-3m", "property": "elastic stiffness", "method": {"name": "r²SCAN, from the stresses under strains of about 1% with the atoms relaxed, at 0 K", "program": "dft", "known_error": "In our tests of r²SCAN on semiconductors and insulators without moments, the bulk modulus was typically 6% from the measured one (167 crystals), and the shear modulus 4%, mostly too high (57)."}, "notes": ["The constants are the independent ones, in Voigt's notation, with x along a and y in the plane of a and b.", "The first three moduli are a polycrystal's, as Hill's means of Reuss's and Voigt's bounds, and they give the sound speeds and the Debye temperature. The hydrostatic bulk modulus is a single crystal's, in the limit of zero pressure. The minimum conductivity is Cahill's estimate of what vibrations alone would carry in the same solid fully disordered, at high temperature, and isn't the crystal's.", "An elastically stable crystal can still have unstable vibrations.", "The values leave out spin–orbit coupling.", "The remaining notes are on the crystal's structure and ground state.", "r²SCAN puts the magnetic metals Cr, Fe and Co too low in energy beside many of their compounds, so this crystal's energy above the hull may be too high."], "structure": {"cell": {"a": 4.409, "c": 16.176}, "sites": [["Th", "3a", 0, 0, 0], ["Hf", "3b", 0, 0, 0.5], ["Fe", "6c", 0, 0, 0.2126], ["H", "18h", 0.1636, 0.8364, 0.3976]], "relaxed_in": "r²SCAN", "starting_structure": "a calculated one from the Alexandria database"}, "values": {"bulk_modulus_GPa": 145, "shear_modulus_GPa": 84.9, "young_modulus_GPa": 213, "poisson_ratio": 0.26, "elastically_stable": true, "elastic_constants_GPa": {"C11": 283, "C12": 86.8, "C13": 88.8, "C33": 220, "C44": 79.3, "C14": -10.8}, "density_g_per_cm3": 9.66, "hydrostatic_bulk_modulus_GPa": 144, "bulk_modulus_bounds_GPa": [144, 146], "shear_modulus_bounds_GPa": [83.7, 86.1], "universal_anisotropy_index": 0.15, "bulk_over_shear_modulus": 1.71, "young_moduli_along_x_y_z_GPa": [234, 234, 177], "linear_compressibilities_along_x_y_z_per_TPa": [2.0, 2.0, 2.93], "longitudinal_sound_speed_km_per_s": 5.17, "transverse_sound_speed_km_per_s": 2.96, "mean_sound_speed_km_per_s": 3.29, "debye_temperature_K": 470, "minimum_lattice_thermal_conductivity_W_per_m_K": 1.4}, "ground_state": {"method": "r²SCAN", "program": "dft", "energy_above_hull_meV_per_atom": 58, "magnetic_order": "none"}, "notes_on_the_results": {"notes": ["The remaining notes are on the crystal's structure and ground state.", "At its size, the gap in r²SCAN is typically 20 to 40% too narrow, by our tests, and can be under half the real one."]}, "run_times": {"this_property": ["r²SCAN relaxation in a fixed cell for the elastic constants, 5 runs (10 atoms, 675 k-points): from 4 s (1 step) to 20 s (4 steps) on 16 vCPUs (Intel Xeon), summing to 67 s."]}}